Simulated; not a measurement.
{"material": "amorphous Hf₀.₈Si₀.₂O₂ on 4H-SiC", "family": "amorphous insulators on GaN and silicon carbide", "design": {"channel": "4H-SiC", "host": "Hf", "guest": "Si", "share": 0.2, "nitrogen": 0}, "what": "one periodic stack of amorphous Hf₀.₈Si₀.₂O₂ and 4H-SiC(0001), with two interfaces", "formula": "Hf24C120H24O72Si126", "method": "Quenched from the melt with the learned potential PET-MAD, and partly relaxed in r²SCAN with the channel's inner planes held. The barriers use this stack's line-up, HSE06 edges for the channel, and dielectric-dependent PBE0 edges for the vibrating glass. The channel is two mirrored halves, whose backs are capped with hydrogen and face each other across a gap.", "check_against_measurements": {"summary": "Barriers for holes were compared with 18 photoemission values from three groups, mostly of simple oxides on GaN. A change of insulator within one group's values was 0.63 eV off, against 1.03 eV for predicting no change, but among the metal oxides alone it was hardly better than predicting no change. Barriers for electrons failed the same check (1.6 eV off, no better than no change), and oxynitrides, the interface's own dipole and the other properties are unchecked.", "properties": {"barrier for holes": {"bar": "missed, with an error in a change of 0.63 eV, where 0.5 was allowed and predicting no change gives 1.03", "least_change_taken_as_resolved": "0.65 eV"}}, "failed": {"barrier for electrons": "an error in a change of 1.63 eV, against a bar of 0.50 and 1.60 for predicting no change"}}, "known_limit": "Against 12 measured cases on GaN and SiC, ten of this method's conduction edges were within about 0.8 eV, as often high as low. MgO's was about 3 eV too low, and that of an oxide of Al and Ti 1.5 eV too high. So a change in the barrier for electrons between insulators was no better than predicting none.", "caveats": ["By our own rule, a cell is partly crystallised if its cations' strongest Bragg peak is over half a perfect crystal's. Glassy ones have 0.15 to 0.4 of it, and some lie between.", "The hybrid's gaps of these glasses can miss those of real films by about 2 eV either way. Silica's is 9.9 eV against a measured 8.9 (Afanas'ev and Stesmans, 2000), and MgO's barriers on GaN are 2.3 eV for holes and 0.1 for electrons, against a measured 1.2 and 2.8 (Supardan and colleagues, 2019)."], "against_photoemission": "This very pair wasn't compared. In the check's HfO₂ on 4H-SiC, the insulator's conduction edge over the channel's valence edge is 0.23 eV above one group's measured value, and the barrier for holes is 0.57 eV above one group's measured value. This design may miss by another amount.", "quench_ps": 13.8, "partly_crystallised": false, "strongest_bragg_peak_of_the_cations": 0.385, "barriers_ev": {"electrons": 1.468, "holes": 1.99}, "r2scan_gap_at_one_k_point_ev": 2.834, "largest_force_left_ev_angstrom": 0.117, "structure_from_learned_potential": {"lattice_angstrom": [[9.228, 5.328, 0.0], [-9.228, 5.328, 0.0], [0.0, 0.0, 43.712]], "sites_fractional": [["Si", 0.9977, 0.5018, 0.6255], ["Si", 0.17, 0.8379, 0.6267], ["Si", 0.0016, 0.005, 0.6294], ["Si", 0.1736, 0.3504, 0.6304], ["Si", 0.338, 0.6731, 0.6264], ["Si", 0.3344, 0.1694, 0.6288], ["Si", 0.5046, 0.5054, 0.6258], ["Si", 0.6699, 0.838, 0.6261], ["Si", 0.5036, 0.0042, 0.6266], ["Si", 0.6673, 0.3386, 0.6261], ["Si", 0.8411, 0.6746, 0.6258], ["Si", 0.8362, 0.1722, 0.6283], ["C", 0.1676, 0.6694, 0.6126], ["C", 0.336, 0.0047, 0.613], ["C", 0.1689, 0.1751, 0.6163], ["C", 0.3377, 0.506, 0.6126], ["C", 0.503, 0.8385, 0.6123], ["C", 0.4991, 0.3342, 0.6127], ["C", 0.672, 0.6716, 0.612], ["C", 0.8377, 0.0064, 0.6133], ["C", 0.6701, 0.1721, 0.6129], ["C", 0.8329, 0.504, 0.6116], ["C", 0.0049, 0.8418, 0.6127], ["C", 0.0034, 0.3372, 0.6133], ["Si", 0.1668, 0.6671, 0.5693], ["Si", 0.3337, 0.001, 0.5696], ["Si", 0.1669, 0.1685, 0.5707], ["Si", 0.3334, 0.5005, 0.5694], ["Si", 0.5003, 0.8341, 0.5692], ["Si", 0.4993, 0.3327, 0.5694], ["Si", 0.6677, 0.6675, 0.5691], ["Si", 0.8346, 0.0014, 0.5698], ["Si", 0.6674, 0.1676, 0.5695], ["Si", 0.8329, 0.5004, 0.5688], ["Si", 0.0007, 0.8352, 0.5694], ["Si", 0.0009, 0.3335, 0.5698], ["C", 0.1667, 0.5, 0.5551], ["C", 0.3333, 0.8333, 0.5551], ["C", 0.1667, 1.0, 0.5551], ["C", 0.3333, 0.3333, 0.5551], ["C", 0.5, 0.6667, 0.5551], ["C", 0.5, 0.1667, 0.5551], ["C", 0.6667, 0.5, 0.5551], ["C", 0.8333, 0.8333, 0.5551], ["C", 0.6667, 1.0, 0.5551], ["C", 0.8333, 0.3333, 0.5551], ["C", 0.0, 0.6667, 0.5551], ["C", 0.0, 0.1667, 0.5551], ["Si", 0.1667, 0.5, 0.5117], ["Si", 0.3333, 0.8333, 0.5117], ["Si", 0.1667, 1.0, 0.5117], ["Si", 0.3333, 0.3333, 0.5117], ["Si", 0.5, 0.6667, 0.5117], ["Si", 0.5, 0.1667, 0.5117], ["Si", 0.6667, 0.5, 0.5117], ["Si", 0.8333, 0.8333, 0.5117], ["Si", 0.6667, 1.0, 0.5117], ["Si", 0.8333, 0.3333, 0.5117], ["Si", 0.0, 0.6667, 0.5117], ["Si", 0.0, 0.1667, 0.5117], ["C", 0.1667, 0.6667, 0.4973], ["C", 0.3333, 0.0, 0.4973], ["C", 0.1667, 0.1667, 0.4973], ["C", 0.3333, 0.5, 0.4973], ["C", 0.5, 0.8333, 0.4973], ["C", 0.5, 0.3333, 0.4973], ["C", 0.6667, 0.6667, 0.4973], ["C", 0.8333, 0.0, 0.4973], ["C", 0.6667, 0.1667, 0.4973], ["C", 0.8333, 0.5, 0.4973], ["C", 0.0, 0.8333, 0.4973], ["C", 0.0, 0.3333, 0.4973], ["Si", 0.1667, 0.6667, 0.4541], ["Si", 0.3333, 0.0, 0.4541], ["Si", 0.1667, 0.1667, 0.4541], ["Si", 0.3333, 0.5, 0.4541], ["Si", 0.5, 0.8333, 0.4541], ["Si", 0.5, 0.3333, 0.4541], ["Si", 0.6667, 0.6667, 0.4541], ["Si", 0.8333, 0.0, 0.4541], ["Si", 0.6667, 0.1667, 0.4541], ["Si", 0.8333, 0.5, 0.4541], ["Si", 0.0, 0.8333, 0.4541], ["Si", 0.0, 0.3333, 0.4541], ["C", 1.0, 0.5, 0.4398], ["C", 0.1667, 0.8333, 0.4398], ["C", 0.0, 0.0, 0.4398], ["C", 0.1667, 0.3333, 0.4398], ["C", 0.3333, 0.6667, 0.4398], ["C", 0.3333, 0.1667, 0.4398], ["C", 0.5, 0.5, 0.4398], ["C", 0.6667, 0.8333, 0.4398], ["C", 0.5, 1.0, 0.4398], ["C", 0.6667, 0.3333, 0.4398], ["C", 0.8333, 0.6667, 0.4398], ["C", 0.8333, 0.1667, 0.4398], ["Si", 1.0, 0.5, 0.3965], ["Si", 0.1667, 0.8333, 0.3965], ["Si", 0.0, 0.0, 0.3965], ["Si", 0.1667, 0.3333, 0.3965], ["Si", 0.3333, 0.6667, 0.3965], ["Si", 0.3333, 0.1667, 0.3965], ["Si", 0.5, 0.5, 0.3965], ["Si", 0.6667, 0.8333, 0.3965], ["Si", 0.5, 1.0, 0.3965], ["Si", 0.6667, 0.3333, 0.3965], ["Si", 0.8333, 0.6667, 0.3965], ["Si", 0.8333, 0.1667, 0.3965], ["C", 0.1667, 0.6667, 0.3821], ["C", 0.3333, 0.0, 0.3821], ["C", 0.1667, 0.1667, 0.3821], ["C", 0.3333, 0.5, 0.3821], ["C", 0.5, 0.8333, 0.3821], ["C", 0.5, 0.3333, 0.3821], ["C", 0.6667, 0.6667, 0.3821], ["C", 0.8333, 0.0, 0.3821], ["C", 0.6667, 0.1667, 0.3821], ["C", 0.8333, 0.5, 0.3821], ["C", 0.0, 0.8333, 0.3821], ["C", 0.0, 0.3333, 0.3821], ["H", 0.1667, 0.6667, 0.3576], ["H", 0.3333, 0.0, 0.3576], ["H", 0.1667, 0.1667, 0.3576], ["H", 0.3333, 0.5, 0.3576], ["H", 0.5, 0.8333, 0.3576], ["H", 0.5, 0.3333, 0.3576], ["H", 0.6667, 0.6667, 0.3576], ["H", 0.8333, 0.0, 0.3576], ["H", 0.6667, 0.1667, 0.3576], ["H", 0.8333, 0.5, 0.3576], ["H", 0.0, 0.8333, 0.3576], ["H", 0.0, 0.3333, 0.3576], ["Si", 0.9945, 0.4957, 0.0], ["Si", 0.1631, 0.8356, 0.9987], ["Si", 0.9963, 0.9972, 0.0002], ["Si", 0.1671, 0.3341, 0.0001], ["Si", 0.3318, 0.6651, 0.9999], ["Si", 0.3357, 0.1666, 0.0003], ["Si", 0.4978, 0.5001, 0.9995], ["Si", 0.6641, 0.8353, 0.9993], ["Si", 0.4978, 0.0007, 0.002], ["Si", 0.6648, 0.3323, 0.0013], ["Si", 0.8336, 0.6681, 0.9995], ["Si", 0.832, 0.1639, 0.0009], ["C", 0.1638, 0.6657, 0.0127], ["C", 0.3317, 0.9996, 0.0149], ["C", 0.1675, 0.1667, 0.0132], ["C", 0.3321, 0.5, 0.0146], ["C", 0.4968, 0.8333, 0.0145], ["C", 0.4999, 0.3346, 0.0146], ["C", 0.6655, 0.6677, 0.013], ["C", 0.8307, 0.9984, 0.0148], ["C", 0.6657, 0.1664, 0.0148], ["C", 0.8303, 0.4993, 0.0143], ["C", 0.9977, 0.8322, 0.015], ["C", 0.9997, 0.332, 0.0146], ["Si", 0.1661, 0.6666, 0.0569], ["Si", 0.3326, 0.9997, 0.0579], ["Si", 0.167, 0.1667, 0.0572], ["Si", 0.333, 0.5, 0.0577], ["Si", 0.4994, 0.8333, 0.0577], ["Si", 0.5, 0.3338, 0.0578], ["Si", 0.6667, 0.6672, 0.057], ["Si", 0.8327, 0.9993, 0.0577], ["Si", 0.6666, 0.1667, 0.0581], ["Si", 0.8328, 0.5001, 0.0577], ["Si", 0.9994, 0.8329, 0.0576], ["Si", 0.0003, 0.3333, 0.0577], ["C", 0.1667, 0.5, 0.0719], ["C", 0.3333, 0.8333, 0.0719], ["C", 0.1667, 1.0, 0.0719], ["C", 0.3333, 0.3333, 0.0719], ["C", 0.5, 0.6667, 0.0719], ["C", 0.5, 0.1667, 0.0719], ["C", 0.6667, 0.5, 0.0719], ["C", 0.8333, 0.8333, 0.0719], ["C", 0.6667, 1.0, 0.0719], ["C", 0.8333, 0.3333, 0.0719], ["C", 0.0, 0.6667, 0.0719], ["C", 0.0, 0.1667, 0.0719], ["Si", 0.1667, 0.5, 0.1152], ["Si", 0.3333, 0.8333, 0.1152], ["Si", 0.1667, 1.0, 0.1152], ["Si", 0.3333, 0.3333, 0.1152], ["Si", 0.5, 0.6667, 0.1152], ["Si", 0.5, 0.1667, 0.1152], ["Si", 0.6667, 0.5, 0.1152], ["Si", 0.8333, 0.8333, 0.1152], ["Si", 0.6667, 1.0, 0.1152], ["Si", 0.8333, 0.3333, 0.1152], ["Si", 0.0, 0.6667, 0.1152], ["Si", 0.0, 0.1667, 0.1152], ["C", 0.1667, 0.6667, 0.1296], ["C", 0.3333, 0.0, 0.1296], ["C", 0.1667, 0.1667, 0.1296], ["C", 0.3333, 0.5, 0.1296], ["C", 0.5, 0.8333, 0.1296], ["C", 0.5, 0.3333, 0.1296], ["C", 0.6667, 0.6667, 0.1296], ["C", 0.8333, 0.0, 0.1296], ["C", 0.6667, 0.1667, 0.1296], ["C", 0.8333, 0.5, 0.1296], ["C", 0.0, 0.8333, 0.1296], ["C", 0.0, 0.3333, 0.1296], ["Si", 0.1667, 0.6667, 0.1728], ["Si", 0.3333, 0.0, 0.1728], ["Si", 0.1667, 0.1667, 0.1728], ["Si", 0.3333, 0.5, 0.1728], ["Si", 0.5, 0.8333, 0.1728], ["Si", 0.5, 0.3333, 0.1728], ["Si", 0.6667, 0.6667, 0.1728], ["Si", 0.8333, 0.0, 0.1728], ["Si", 0.6667, 0.1667, 0.1728], ["Si", 0.8333, 0.5, 0.1728], ["Si", 0.0, 0.8333, 0.1728], ["Si", 0.0, 0.3333, 0.1728], ["C", 1.0, 0.5, 0.1871], ["C", 0.1667, 0.8333, 0.1871], ["C", 0.0, 0.0, 0.1871], ["C", 0.1667, 0.3333, 0.1871], ["C", 0.3333, 0.6667, 0.1871], ["C", 0.3333, 0.1667, 0.1871], ["C", 0.5, 0.5, 0.1871], ["C", 0.6667, 0.8333, 0.1871], ["C", 0.5, 1.0, 0.1871], ["C", 0.6667, 0.3333, 0.1871], ["C", 0.8333, 0.6667, 0.1871], ["C", 0.8333, 0.1667, 0.1871], ["Si", 1.0, 0.5, 0.2304], ["Si", 0.1667, 0.8333, 0.2304], ["Si", 0.0, 0.0, 0.2304], ["Si", 0.1667, 0.3333, 0.2304], ["Si", 0.3333, 0.6667, 0.2304], ["Si", 0.3333, 0.1667, 0.2304], ["Si", 0.5, 0.5, 0.2304], ["Si", 0.6667, 0.8333, 0.2304], ["Si", 0.5, 1.0, 0.2304], ["Si", 0.6667, 0.3333, 0.2304], ["Si", 0.8333, 0.6667, 0.2304], ["Si", 0.8333, 0.1667, 0.2304], ["C", 0.1667, 0.6667, 0.2448], ["C", 0.3333, 0.0, 0.2448], ["C", 0.1667, 0.1667, 0.2448], ["C", 0.3333, 0.5, 0.2448], ["C", 0.5, 0.8333, 0.2448], ["C", 0.5, 0.3333, 0.2448], ["C", 0.6667, 0.6667, 0.2448], ["C", 0.8333, 0.0, 0.2448], ["C", 0.6667, 0.1667, 0.2448], ["C", 0.8333, 0.5, 0.2448], ["C", 0.0, 0.8333, 0.2448], ["C", 0.0, 0.3333, 0.2448], ["H", 0.1667, 0.6667, 0.2693], ["H", 0.3333, 0.0, 0.2693], ["H", 0.1667, 0.1667, 0.2693], ["H", 0.3333, 0.5, 0.2693], ["H", 0.5, 0.8333, 0.2693], ["H", 0.5, 0.3333, 0.2693], ["H", 0.6667, 0.6667, 0.2693], ["H", 0.8333, 0.0, 0.2693], ["H", 0.6667, 0.1667, 0.2693], ["H", 0.8333, 0.5, 0.2693], ["H", 0.0, 0.8333, 0.2693], ["H", 0.0, 0.3333, 0.2693], ["O", 0.9841, 0.2924, 0.7267], ["Si", 0.2651, 0.5471, 0.6893], ["Si", 0.5029, 0.1671, 0.9474], ["O", 0.024, 0.6774, 0.9155], ["Hf", 0.6786, 0.5444, 0.6904], ["Hf", 0.983, 0.3056, 0.936], ["O", 0.6452, 0.8443, 0.9624], ["Hf", 0.078, 0.2142, 0.7528], ["O", 0.1598, 0.854, 0.9625], ["O", 0.0773, 0.8441, 0.7205], ["O", 0.3644, 0.0594, 0.7247], ["Hf", 0.5101, 0.1583, 0.6907], ["O", 0.7779, 0.1601, 0.8619], ["O", 0.4756, 0.6692, 0.9063], ["O", 0.8694, 0.3666, 0.9078], ["O", 0.8373, 0.1819, 0.666], ["O", 0.3509, 0.3636, 0.8966], ["O", 0.0928, 0.5847, 0.8673], ["O", 0.7024, 0.9897, 0.7241], ["O", 0.6596, 0.342, 0.6647], ["Hf", 0.6952, 0.3915, 0.7559], ["O", 0.4811, 0.4917, 0.9625], ["O", 0.3734, 0.3598, 0.8338], ["O", 0.6639, 0.59, 0.8449], ["O", 0.9771, 0.0259, 0.7274], ["O", 0.5184, 0.5071, 0.6627], ["O", 0.5085, 0.014, 0.6642], ["O", 0.6141, 0.9552, 0.8984], ["O", 0.8575, 0.6765, 0.6638], ["Hf", 0.496, 0.8358, 0.9343], ["O", 0.6793, 0.2434, 0.7199], ["O", 0.7637, 0.2202, 0.7784], ["Hf", 0.4624, 0.7762, 0.8625], ["O", 0.6659, 0.5542, 0.778], ["O", 0.8403, 0.662, 0.9619], ["O", 0.9856, 0.1866, 0.9005], ["O", 0.3823, 0.5628, 0.7143], ["O", 0.8911, 0.0634, 0.7862], ["Hf", 0.6833, 0.0002, 0.7673], ["O", 0.5052, 0.2261, 0.7754], ["Si", 0.9104, 0.3665, 0.7906], ["O", 0.8972, 0.4883, 0.7714], ["O", 0.1592, 0.0558, 0.9093], ["O", 0.3148, 0.784, 0.9024], ["O", 0.5593, 0.4252, 0.7261], ["O", 0.8432, 0.5153, 0.7124], ["O", 0.1683, 0.3442, 0.9618], ["O", 0.487, 0.969, 0.7659], ["O", 0.501, 0.0176, 0.9626], ["O", 0.705, 0.7133, 0.7163], ["Hf", 0.2533, 0.4378, 0.8139], ["O", 0.1667, 0.837, 0.6639], ["O", 0.8972, 0.3945, 0.8263], ["Hf", 0.8272, 0.5099, 0.9311], ["O", 0.147, 0.5785, 0.7069], ["O", 0.9237, 0.8561, 0.8077], ["Hf", 0.8109, 0.983, 0.879], ["O", 0.271, 0.0027, 0.7851], ["Hf", 0.8788, 0.3374, 0.6975], ["Hf", 0.801, 0.9153, 0.6992], ["O", 0.8592, 0.8647, 0.9045], ["Hf", 0.3473, 0.4899, 0.9308], ["O", 0.6777, 0.8425, 0.6627], ["Hf", 0.0412, 0.6826, 0.6947], ["Hf", 0.7152, 0.7156, 0.8091], ["O", 0.9664, 0.4702, 0.9631], ["Hf", 0.1722, 0.1827, 0.8757], ["O", 0.6671, 0.842, 0.8464], ["O", 0.1612, 0.5045, 0.9165], ["Hf", 0.5806, 0.1172, 0.8711], ["O", 0.3456, 0.6659, 0.9621], ["O", 0.2345, 0.2199, 0.7294], ["O", 0.9767, 0.4936, 0.6625], ["O", 0.5112, 0.155, 0.9117], ["O", 0.5448, 0.2577, 0.847], ["O", 0.0649, 0.3666, 0.7868], ["O", 0.6142, 0.7771, 0.7766], ["Si", 0.4025, 0.0564, 0.7615], ["O", 0.2456, 0.0779, 0.8512], ["Si", 0.1502, 0.6454, 0.9008], ["Hf", 0.3495, 0.1704, 0.8146], ["O", 0.3626, 0.6308, 0.8315], ["Hf", 0.0254, 0.8842, 0.931], ["Si", 0.9871, 0.0287, 0.8103], ["Hf", 0.5149, 0.5789, 0.7481], ["O", 0.6515, 0.3147, 0.9621], ["O", 0.9991, 0.0013, 0.668], ["O", 0.6692, 0.4741, 0.9043], ["O", 0.1865, 0.3929, 0.6679], ["O", 0.976, 0.0543, 0.8471], ["O", 0.988, 0.9906, 0.9637], ["Hf", 0.9659, 0.3646, 0.8647], ["O", 0.8337, 0.1653, 0.9637], ["O", 0.4569, 0.9463, 0.8477], ["O", 0.1301, 0.3399, 0.8523], ["O", 0.3667, 0.1706, 0.9629], ["Hf", 0.54, 0.4231, 0.8682], ["O", 0.3357, 0.1588, 0.6675], ["Hf", 0.1568, 0.0418, 0.7042], ["O", 0.3419, 0.6746, 0.6636], ["O", 0.35, 0.4527, 0.7743], ["O", 0.1492, 0.1604, 0.799]]}, "structure_after_r2scan": {"lattice_angstrom": [[9.228, 5.328, 0.0], [-9.228, 5.328, 0.0], [0.0, 0.0, 43.712]], "sites_fractional": [["Si", 0.997, 0.4987, 0.6251], ["Si", 0.1684, 0.8348, 0.6267], ["Si", 0.0004, 0.0011, 0.6292], ["Si", 0.172, 0.3443, 0.6295], ["Si", 0.3352, 0.6681, 0.627], ["Si", 0.3342, 0.166, 0.6287], ["Si", 0.504, 0.5026, 0.626], ["Si", 0.6689, 0.8355, 0.6264], ["Si", 0.5026, 0.0012, 0.6265], ["Si", 0.6659, 0.3351, 0.6256], ["Si", 0.8395, 0.6715, 0.6258], ["Si", 0.8359, 0.1706, 0.628], ["C", 0.1671, 0.6672, 0.6127], ["C", 0.3349, 0.0014, 0.6129], ["C", 0.1682, 0.1712, 0.616], ["C", 0.3368, 0.503, 0.6126], ["C", 0.5009, 0.8345, 0.6128], ["C", 0.4981, 0.3319, 0.6125], ["C", 0.6708, 0.6696, 0.6121], ["C", 0.8366, 0.0039, 0.6134], ["C", 0.6691, 0.1691, 0.6127], ["C", 0.8321, 0.5015, 0.6115], ["C", 0.0036, 0.8383, 0.6125], ["C", 0.0031, 0.3347, 0.6128], ["Si", 0.1669, 0.6668, 0.5695], ["Si", 0.3335, 0.0003, 0.5696], ["Si", 0.1668, 0.1677, 0.5707], ["Si", 0.3335, 0.5001, 0.5695], ["Si", 0.4998, 0.8333, 0.5695], ["Si", 0.499, 0.3324, 0.5694], ["Si", 0.6676, 0.6672, 0.5692], ["Si", 0.8345, 0.001, 0.5699], ["Si", 0.6673, 0.1671, 0.5694], ["Si", 0.8326, 0.5001, 0.5688], ["Si", 0.0004, 0.8345, 0.5694], ["Si", 0.0008, 0.3331, 0.5696], ["C", 0.1667, 0.5, 0.5551], ["C", 0.3333, 0.8333, 0.5551], ["C", 0.1667, 1.0, 0.5551], ["C", 0.3333, 0.3333, 0.5551], ["C", 0.5, 0.6667, 0.5551], ["C", 0.5, 0.1667, 0.5551], ["C", 0.6667, 0.5, 0.5551], ["C", 0.8333, 0.8333, 0.5551], ["C", 0.6667, 1.0, 0.5551], ["C", 0.8333, 0.3333, 0.5551], ["C", 0.0, 0.6667, 0.5551], ["C", 0.0, 0.1667, 0.5551], ["Si", 0.1667, 0.5, 0.5117], ["Si", 0.3333, 0.8333, 0.5117], ["Si", 0.1667, 1.0, 0.5117], ["Si", 0.3333, 0.3333, 0.5117], ["Si", 0.5, 0.6667, 0.5117], ["Si", 0.5, 0.1667, 0.5117], ["Si", 0.6667, 0.5, 0.5117], ["Si", 0.8333, 0.8333, 0.5117], ["Si", 0.6667, 1.0, 0.5117], ["Si", 0.8333, 0.3333, 0.5117], ["Si", 0.0, 0.6667, 0.5117], ["Si", 0.0, 0.1667, 0.5117], ["C", 0.1667, 0.6667, 0.4973], ["C", 0.3333, 0.0, 0.4973], ["C", 0.1667, 0.1667, 0.4973], ["C", 0.3333, 0.5, 0.4973], ["C", 0.5, 0.8333, 0.4973], ["C", 0.5, 0.3333, 0.4973], ["C", 0.6667, 0.6667, 0.4973], ["C", 0.8333, 0.0, 0.4973], ["C", 0.6667, 0.1667, 0.4973], ["C", 0.8333, 0.5, 0.4973], ["C", 0.0, 0.8333, 0.4973], ["C", 0.0, 0.3333, 0.4973], ["Si", 0.1667, 0.6667, 0.4541], ["Si", 0.3333, 0.0, 0.4541], ["Si", 0.1667, 0.1667, 0.4541], ["Si", 0.3333, 0.5, 0.4541], ["Si", 0.5, 0.8333, 0.4541], ["Si", 0.5, 0.3333, 0.4541], ["Si", 0.6667, 0.6667, 0.4541], ["Si", 0.8333, 0.0, 0.4541], ["Si", 0.6667, 0.1667, 0.4541], ["Si", 0.8333, 0.5, 0.4541], ["Si", 0.0, 0.8333, 0.4541], ["Si", 0.0, 0.3333, 0.4541], ["C", 1.0, 0.5, 0.4398], ["C", 0.1667, 0.8333, 0.4398], ["C", 0.0, 0.0, 0.4398], ["C", 0.1667, 0.3333, 0.4398], ["C", 0.3333, 0.6667, 0.4398], ["C", 0.3333, 0.1667, 0.4398], ["C", 0.5, 0.5, 0.4398], ["C", 0.6667, 0.8333, 0.4398], ["C", 0.5, 1.0, 0.4398], ["C", 0.6667, 0.3333, 0.4398], ["C", 0.8333, 0.6667, 0.4398], ["C", 0.8333, 0.1667, 0.4398], ["Si", 1.0, 0.5, 0.3965], ["Si", 0.1667, 0.8333, 0.3965], ["Si", 0.0, 0.0, 0.3965], ["Si", 0.1667, 0.3333, 0.3965], ["Si", 0.3333, 0.6667, 0.3965], ["Si", 0.3333, 0.1667, 0.3965], ["Si", 0.5, 0.5, 0.3965], ["Si", 0.6667, 0.8333, 0.3965], ["Si", 0.5, 1.0, 0.3965], ["Si", 0.6667, 0.3333, 0.3965], ["Si", 0.8333, 0.6667, 0.3965], ["Si", 0.8333, 0.1667, 0.3965], ["C", 0.1667, 0.6667, 0.3821], ["C", 0.3333, 0.0, 0.3821], ["C", 0.1667, 0.1667, 0.3821], ["C", 0.3333, 0.5, 0.3821], ["C", 0.5, 0.8333, 0.3821], ["C", 0.5, 0.3333, 0.3821], ["C", 0.6667, 0.6667, 0.3821], ["C", 0.8333, 0.0, 0.3821], ["C", 0.6667, 0.1667, 0.3821], ["C", 0.8333, 0.5, 0.3821], ["C", 0.0, 0.8333, 0.3821], ["C", 0.0, 0.3333, 0.3821], ["H", 0.1667, 0.6667, 0.3576], ["H", 0.3333, 0.0, 0.3576], ["H", 0.1667, 0.1667, 0.3576], ["H", 0.3333, 0.5, 0.3576], ["H", 0.5, 0.8333, 0.3576], ["H", 0.5, 0.3333, 0.3576], ["H", 0.6667, 0.6667, 0.3576], ["H", 0.8333, 0.0, 0.3576], ["H", 0.6667, 0.1667, 0.3576], ["H", 0.8333, 0.5, 0.3576], ["H", 0.0, 0.8333, 0.3576], ["H", 0.0, 0.3333, 0.3576], ["Si", 0.9939, 0.4928, 0.9996], ["Si", 0.163, 0.8332, 0.9986], ["Si", 0.996, 0.9949, 0.9998], ["Si", 0.1661, 0.3311, 0.0001], ["Si", 0.3309, 0.6623, 0.9998], ["Si", 0.3352, 0.1641, 0.0001], ["Si", 0.4971, 0.4974, 0.9994], ["Si", 0.6641, 0.8328, 0.9991], ["Si", 0.4972, 0.9981, 0.0019], ["Si", 0.6639, 0.3297, 0.0011], ["Si", 0.8333, 0.6654, 0.999], ["Si", 0.8311, 0.1615, 0.0007], ["C", 0.1631, 0.6633, 0.0125], ["C", 0.3313, 0.9973, 0.0148], ["C", 0.1669, 0.1642, 0.013], ["C", 0.3315, 0.4975, 0.0145], ["C", 0.4966, 0.8311, 0.0142], ["C", 0.4993, 0.3324, 0.0145], ["C", 0.6653, 0.6655, 0.0128], ["C", 0.8306, 0.9964, 0.0146], ["C", 0.6651, 0.1643, 0.0147], ["C", 0.8299, 0.497, 0.014], ["C", 0.9973, 0.8301, 0.0147], ["C", 0.999, 0.3298, 0.0145], ["Si", 0.1658, 0.666, 0.0567], ["Si", 0.3325, 0.9992, 0.0577], ["Si", 0.1669, 0.1662, 0.0571], ["Si", 0.3328, 0.4995, 0.0575], ["Si", 0.4992, 0.8329, 0.0576], ["Si", 0.4999, 0.3335, 0.0577], ["Si", 0.6668, 0.6668, 0.0568], ["Si", 0.8327, 0.9989, 0.0575], ["Si", 0.6664, 0.1663, 0.058], ["Si", 0.8326, 0.4996, 0.0575], ["Si", 0.9992, 0.8325, 0.0574], ["Si", 0.0002, 0.3328, 0.0576], ["C", 0.1667, 0.5, 0.0719], ["C", 0.3333, 0.8333, 0.0719], ["C", 0.1667, 1.0, 0.0719], ["C", 0.3333, 0.3333, 0.0719], ["C", 0.5, 0.6667, 0.0719], ["C", 0.5, 0.1667, 0.0719], ["C", 0.6667, 0.5, 0.0719], ["C", 0.8333, 0.8333, 0.0719], ["C", 0.6667, 1.0, 0.0719], ["C", 0.8333, 0.3333, 0.0719], ["C", 0.0, 0.6667, 0.0719], ["C", 0.0, 0.1667, 0.0719], ["Si", 0.1667, 0.5, 0.1152], ["Si", 0.3333, 0.8333, 0.1152], ["Si", 0.1667, 1.0, 0.1152], ["Si", 0.3333, 0.3333, 0.1152], ["Si", 0.5, 0.6667, 0.1152], ["Si", 0.5, 0.1667, 0.1152], ["Si", 0.6667, 0.5, 0.1152], ["Si", 0.8333, 0.8333, 0.1152], ["Si", 0.6667, 1.0, 0.1152], ["Si", 0.8333, 0.3333, 0.1152], ["Si", 0.0, 0.6667, 0.1152], ["Si", 0.0, 0.1667, 0.1152], ["C", 0.1667, 0.6667, 0.1296], ["C", 0.3333, 0.0, 0.1296], ["C", 0.1667, 0.1667, 0.1296], ["C", 0.3333, 0.5, 0.1296], ["C", 0.5, 0.8333, 0.1296], ["C", 0.5, 0.3333, 0.1296], ["C", 0.6667, 0.6667, 0.1296], ["C", 0.8333, 0.0, 0.1296], ["C", 0.6667, 0.1667, 0.1296], ["C", 0.8333, 0.5, 0.1296], ["C", 0.0, 0.8333, 0.1296], ["C", 0.0, 0.3333, 0.1296], ["Si", 0.1667, 0.6667, 0.1728], ["Si", 0.3333, 0.0, 0.1728], ["Si", 0.1667, 0.1667, 0.1728], ["Si", 0.3333, 0.5, 0.1728], ["Si", 0.5, 0.8333, 0.1728], ["Si", 0.5, 0.3333, 0.1728], ["Si", 0.6667, 0.6667, 0.1728], ["Si", 0.8333, 0.0, 0.1728], ["Si", 0.6667, 0.1667, 0.1728], ["Si", 0.8333, 0.5, 0.1728], ["Si", 0.0, 0.8333, 0.1728], ["Si", 0.0, 0.3333, 0.1728], ["C", 1.0, 0.5, 0.1871], ["C", 0.1667, 0.8333, 0.1871], ["C", 0.0, 0.0, 0.1871], ["C", 0.1667, 0.3333, 0.1871], ["C", 0.3333, 0.6667, 0.1871], ["C", 0.3333, 0.1667, 0.1871], ["C", 0.5, 0.5, 0.1871], ["C", 0.6667, 0.8333, 0.1871], ["C", 0.5, 1.0, 0.1871], ["C", 0.6667, 0.3333, 0.1871], ["C", 0.8333, 0.6667, 0.1871], ["C", 0.8333, 0.1667, 0.1871], ["Si", 1.0, 0.5, 0.2304], ["Si", 0.1667, 0.8333, 0.2304], ["Si", 0.0, 0.0, 0.2304], ["Si", 0.1667, 0.3333, 0.2304], ["Si", 0.3333, 0.6667, 0.2304], ["Si", 0.3333, 0.1667, 0.2304], ["Si", 0.5, 0.5, 0.2304], ["Si", 0.6667, 0.8333, 0.2304], ["Si", 0.5, 1.0, 0.2304], ["Si", 0.6667, 0.3333, 0.2304], ["Si", 0.8333, 0.6667, 0.2304], ["Si", 0.8333, 0.1667, 0.2304], ["C", 0.1667, 0.6667, 0.2448], ["C", 0.3333, 0.0, 0.2448], ["C", 0.1667, 0.1667, 0.2448], ["C", 0.3333, 0.5, 0.2448], ["C", 0.5, 0.8333, 0.2448], ["C", 0.5, 0.3333, 0.2448], ["C", 0.6667, 0.6667, 0.2448], ["C", 0.8333, 0.0, 0.2448], ["C", 0.6667, 0.1667, 0.2448], ["C", 0.8333, 0.5, 0.2448], ["C", 0.0, 0.8333, 0.2448], ["C", 0.0, 0.3333, 0.2448], ["H", 0.1667, 0.6667, 0.2693], ["H", 0.3333, 0.0, 0.2693], ["H", 0.1667, 0.1667, 0.2693], ["H", 0.3333, 0.5, 0.2693], ["H", 0.5, 0.8333, 0.2693], ["H", 0.5, 0.3333, 0.2693], ["H", 0.6667, 0.6667, 0.2693], ["H", 0.8333, 0.0, 0.2693], ["H", 0.6667, 0.1667, 0.2693], ["H", 0.8333, 0.5, 0.2693], ["H", 0.0, 0.8333, 0.2693], ["H", 0.0, 0.3333, 0.2693], ["O", 0.9835, 0.2626, 0.7263], ["Si", 0.2603, 0.5287, 0.6894], ["Si", 0.502, 0.162, 0.9473], ["O", 0.024, 0.67, 0.9148], ["Hf", 0.6784, 0.5289, 0.6898], ["Hf", 0.9811, 0.2957, 0.9356], ["O", 0.6457, 0.8395, 0.9622], ["Hf", 0.0737, 0.1817, 0.7525], ["O", 0.1608, 0.8491, 0.9622], ["O", 0.0856, 0.8287, 0.7212], ["O", 0.3675, 0.045, 0.7241], ["Hf", 0.5144, 0.1549, 0.6909], ["O", 0.7735, 0.148, 0.8611], ["O", 0.4737, 0.6589, 0.9066], ["O", 0.8685, 0.3581, 0.9077], ["O", 0.8399, 0.1832, 0.6655], ["O", 0.3471, 0.3509, 0.8972], ["O", 0.0916, 0.5732, 0.867], ["O", 0.7072, 0.9718, 0.725], ["O", 0.6564, 0.3366, 0.664], ["Hf", 0.6919, 0.3697, 0.756], ["O", 0.481, 0.487, 0.9623], ["O", 0.3457, 0.314, 0.8369], ["O", 0.6292, 0.5547, 0.8428], ["O", 0.9783, 0.997, 0.7269], ["O", 0.5195, 0.5039, 0.6628], ["O", 0.5092, 0.0115, 0.664], ["O", 0.613, 0.9425, 0.8983], ["O", 0.8543, 0.6727, 0.6639], ["Hf", 0.4943, 0.8273, 0.9346], ["O", 0.6874, 0.2336, 0.7192], ["O", 0.7614, 0.189, 0.78], ["Hf", 0.4615, 0.7562, 0.8623], ["O", 0.6694, 0.5341, 0.7772], ["O", 0.8411, 0.6577, 0.9614], ["O", 0.9815, 0.1746, 0.9], ["O", 0.3748, 0.5424, 0.715], ["O", 0.8849, 0.0274, 0.7854], ["Hf", 0.6775, 0.973, 0.7679], ["O", 0.5041, 0.202, 0.775], ["Si", 0.9104, 0.3383, 0.7897], ["O", 0.8984, 0.4535, 0.7676], ["O", 0.1615, 0.05, 0.9095], ["O", 0.3141, 0.7743, 0.9018], ["O", 0.5577, 0.4032, 0.7251], ["O", 0.8465, 0.5073, 0.7113], ["O", 0.1667, 0.3385, 0.9617], ["O", 0.4827, 0.9434, 0.7639], ["O", 0.4999, 0.0128, 0.9622], ["O", 0.6979, 0.6932, 0.7164], ["Hf", 0.2509, 0.4136, 0.8145], ["O", 0.1628, 0.8328, 0.6641], ["O", 0.9017, 0.3828, 0.8244], ["Hf", 0.8283, 0.5033, 0.9309], ["O", 0.132, 0.5455, 0.7071], ["O", 0.9182, 0.826, 0.81], ["Hf", 0.8097, 0.9703, 0.8789], ["O", 0.2696, 0.9752, 0.7846], ["Hf", 0.8937, 0.3327, 0.6985], ["Hf", 0.7998, 0.8948, 0.6995], ["O", 0.8599, 0.8537, 0.9042], ["Hf", 0.3446, 0.4796, 0.9308], ["O", 0.6768, 0.8389, 0.663], ["Hf", 0.0426, 0.6696, 0.6946], ["Hf", 0.7083, 0.6908, 0.809], ["O", 0.9654, 0.4636, 0.9627], ["Hf", 0.1693, 0.167, 0.8741], ["O", 0.666, 0.8237, 0.8467], ["O", 0.16, 0.4961, 0.9164], ["Hf", 0.5759, 0.0958, 0.8715], ["O", 0.3441, 0.6606, 0.9619], ["O", 0.2333, 0.1999, 0.7281], ["O", 0.9781, 0.4896, 0.6619], ["O", 0.5109, 0.1502, 0.9114], ["O", 0.5344, 0.2322, 0.8472], ["O", 0.0637, 0.3358, 0.7865], ["O", 0.6063, 0.7486, 0.7768], ["Si", 0.4009, 0.0339, 0.7609], ["O", 0.226, 0.0399, 0.8512], ["Si", 0.1494, 0.6365, 0.9003], ["Hf", 0.3398, 0.1329, 0.816], ["O", 0.3617, 0.6062, 0.8321], ["Hf", 0.027, 0.879, 0.9312], ["Si", 0.9823, 0.9993, 0.8105], ["Hf", 0.5109, 0.5544, 0.7479], ["O", 0.6502, 0.3103, 0.9617], ["O", 0.9985, 0.9928, 0.6675], ["O", 0.6734, 0.4655, 0.9028], ["O", 0.1838, 0.379, 0.6673], ["O", 0.9714, 0.0377, 0.8465], ["O", 0.9885, 0.987, 0.9632], ["Hf", 0.9618, 0.3543, 0.8641], ["O", 0.8315, 0.1604, 0.9635], ["O", 0.4578, 0.9272, 0.8468], ["O", 0.1205, 0.3229, 0.852], ["O", 0.3661, 0.1663, 0.9627], ["Hf", 0.5291, 0.3958, 0.8697], ["O", 0.338, 0.1525, 0.6671], ["Hf", 0.1589, 0.0227, 0.7028], ["O", 0.3323, 0.6615, 0.6645], ["O", 0.3578, 0.428, 0.7763], ["O", 0.1439, 0.1259, 0.7981]]}, "definitions": "The barrier for holes is the channel's valence edge less the insulator's, and that for electrons is the insulator's conduction edge less the channel's. By our own rule, the glass's valence edge passes over one filled level for every 20 anions, which in oxides usually puts it 0.2 to 0.7 eV under the highest, and with nitrogen can put it further. Its conduction edge passes over up to as many empty levels that are spread over fewer than ten atoms.", "run_times": ["r²SCAN and HSE06 on the channel's crystal (8 atoms): 8 s on 16 vCPUs (Intel Xeon).", "melt, quench and vibrations of the glass with PET-MAD, 6 runs (105 atoms): 2,193 to 2,435 s each on 4 vCPUs (AMD EPYC).", "r²SCAN relaxation of the glass in the DFT code, 6 runs (105 atoms): 224 to 977 s each on 16 vCPUs (AMD EPYC, Intel Xeon).", "levels of the glass in the DFT code, once with HSE06 and twice with dielectric-dependent PBE0, 6 runs (105 atoms): 405 to 776 s each on 16 vCPUs (AMD EPYC, Intel Xeon).", "melt and quench of the insulator on the channel with PET-MAD, 10 runs (270 atoms): 1,029 to 2,276 s each on 16 vCPUs (AMD EPYC).", "r²SCAN relaxation of the stack in the DFT code, 10 runs (366 atoms): 193 to 1,001 s each on 16 vCPUs (AMD EPYC, Intel Xeon)."]}